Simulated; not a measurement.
{"title": "AlCH₃(g) + H* → AlH(CH₃)*, at a surface C atom on H-covered 4H-SiC(000-1)", "sort": "insertion in a surface bond", "process": "epitaxy on 4H-SiC from the vapour, or its doping, pretreatment or contamination", "equation": "AlCH₃(g) + H* → AlH(CH₃)*", "surface": "H-covered 4H-SiC(000-1): the face that ends in C. Each dangling bond bears H. The site is a surface C atom. In the equation, * marks a group on the surface.", "molecules": ["monomethylaluminium"], "series": [{"series": "insertion in a surface bond, as the reaction changes (crystal: 4H-SiC; face: (000-1); cover of the other sites: H; at a surface C atom)", "what_changes": "the reaction", "here": "AlCH₃(g) + H* → AlH(CH₃)*"}, {"series": "insertion in a surface bond, as the face changes (reaction: AlCH₃(g) + H* → AlH(CH₃)*; crystal: 4H-SiC; cover of the other sites: H)", "what_changes": "the face", "here": "(000-1), at a surface C atom"}, {"series": "insertion in a surface bond, as the crystal changes (reaction: AlCH₃(g) + H* → AlH(CH₃)*; face: (000-1); cover of the other sites: H)", "what_changes": "the crystal", "here": "4H-SiC, at a surface C atom"}], "method": {"slab": "The slab has 8 atomic layers, and was built at the bulk's r²SCAN+rVV10 lattice constants. Its lowest two layers are held, as is the underside's ending of H. The top's reconstruction and cover were chosen, and weren't tested against others. For this record DFT relaxed all but the 36 held atoms of the slab's 120 (Si₄₈C₄₈H₂₄), in a periodic cell of 10.65 by 10.65 Å at 120° (0.98 nm²) that is 27.5 Å high.", "dft": "Plane-wave PAW DFT in our DFT code, with a cutoff of 510 eV (around which the plane waves fade out), a 2×2 mesh of k-points shifted from Γ by 0.5 and 0.5 of a step, Gaussian smearing of 0.02 eV and a dipole correction. Each gas is one molecule in a box, at the same cutoff. Structures were converged on r²SCAN+rVV10's own forces, to 0.03 eV/Å unless a doubt says otherwise, by our optimiser, in which a learned potential only chooses the next point. Each energy is then a single point with a search for lower electronic states, magnetic ones included. The values in HSE06-D3(BJ), rev-vdW-DF2, RPBE and ωB97M-V are such single points on r²SCAN+rVV10's structures, and not those methods' own minima or saddles. RPBE has no dispersion term, so can put a state that dispersion binds, as it does a large adsorbed molecule, far too high.", "search": "Paths were searched with the potential PET-MAD (PET-MAD-S 1.6, learned from r²SCAN without spin), with D3(BJ) added. From 1 choice of reacting atoms it relaxed 112 poses with the bonds half made, tried to climb from 17 of them to saddles, and drove the bonds from 10 other starts, and found 24 paths, repeats included. 6 of the lowest paths were then tried in DFT. The record gives one that runs downhill from the gas if there is one, and otherwise the lowest, preferring those without side reactions. Each saddle has a negative curvature in DFT, and was followed down on both sides. A lower path, or another reaction altogether, may exist. Any barrier between the gas and the path's start wasn't searched for in DFT.", "clusters": "A value “on a cluster” is the slab's in ωB97M-V, plus the named method's less ωB97M-V's on C2H13AlSi3, which is cut from each structure around the reacting atoms, with H on its 9 cut bonds. A gas is its own cluster. Those runs are our DFT code's, all-electron and scalar-relativistic, with the functionals in x2c-TZVPPall with added diffuse functions, and with no counterpoise correction. CCSD(T) is on restricted Hartree–Fock orbitals, with a frozen core and frozen natural orbitals, in x2c-TZVPPall, and MP2 adds the step to x2c-QZVPPall with diffuse functions, without extrapolating. Whatever the cluster leaves out, such as most of a molecule's binding by dispersion, stays the hybrid's. As a test of the cut, the change from r²SCAN+rVV10 to ωB97M-V in the barrier differs by 0.01 eV between cluster and slab, or 1% of that value.", "zero_point_terms": "They are harmonic, from the vibrations of 10 atoms at and around the reacting bonds, with all the others held. Each is for r²SCAN+rVV10's own states, and needn't suit a method whose value is between others.", "warnings": "The optimiser's points go through the program's interface for dynamics, which can warn of a trajectory's energy whenever the search jumps to an unrelated structure. A real change of electronic state at a given structure shows against its single point, and is then listed as a doubt."}, "known_errors": ["This sort of step hasn't been checked against measurements. Where 17 of our saddles' energies from the gas were set against experiments, mostly for small molecules on silicon and metals, r²SCAN+rVV10 was off by 0.38 eV on average (70% of their mean size), and too low in 16. On the same structures the error was 0.30 eV (55%) in rev-vdW-DF2, 0.28 eV (51%) in RPBE.", "In 94 random steps of this kind, a second search with two to four times the tries found a path more than 0.1 eV lower, or one with no barrier, in 6, where barriers averaged 1.0 eV. Six slower ones hadn't ended, and neither search can find a mechanism that wasn't among its routes.", "On our structures, mostly of non-metals, VASP's single points repeated 133 of r²SCAN+rVV10's barriers to 0.008 eV on average (1% of their mean size), and 159 reaction energies to 0.012 eV (1%). A finer k-mesh moved such values by under 0.01 eV on average (under 1%), and by 0.17 eV at most.", "Energies are electronic ones, extrapolated to no smearing, with no zero-point, thermal or entropy terms and no spin–orbit coupling. They hold for this slab and coverage, and the slab's size wasn't varied for this case."], "reacting_bonds": {"site_and_mechanism": "the Al atom enters the C–H bond", "bonds_to_form": ["Al121–C6", "Al121–H119"], "bonds_to_break": ["C6–H119"]}, "outcome": "One saddle was found on the path.", "values": [{"quantity": "barrier", "definition": "The energy of the saddle less that of the path's start.", "eV": {"r²SCAN+rVV10": 1.6, "CCSD(T) on a cluster": 1.97, "HSE06-D3(BJ)": 1.87, "rev-vdW-DF2": 1.68, "RPBE": 1.89, "ωB97M-V": 2.09}, "agreement": "The slab's 4 methods with dispersion span 0.49 eV, or 31% of r²SCAN+rVV10's value.", "zero_point_term_to_add_eV": {"r²SCAN+rVV10": -0.08}}, {"quantity": "saddle's energy from the gas", "definition": "The energy of the saddle less that of the reactants apart. It's negative where the saddle lies below the gas's level.", "eV": {"r²SCAN+rVV10": 1.35, "CCSD(T) on a cluster": 1.69, "HSE06-D3(BJ)": 1.43, "rev-vdW-DF2": 1.43, "RPBE": 2.02, "ωB97M-V": 1.8}, "agreement": "The slab's 4 methods with dispersion agree on the sign, and span 0.45 eV, or 33% of r²SCAN+rVV10's value. RPBE, without dispersion, has the same sign as r²SCAN+rVV10.", "zero_point_term_to_add_eV": {"r²SCAN+rVV10": -0.06}}, {"quantity": "reverse barrier", "definition": "The energy of the saddle less that of the path's end.", "eV": {"r²SCAN+rVV10": 3.23, "CCSD(T) on a cluster": 3.4, "HSE06-D3(BJ)": 3.31, "rev-vdW-DF2": 3.0, "RPBE": 3.07, "ωB97M-V": 3.49}, "agreement": "The slab's 4 methods with dispersion span 0.49 eV, or 15% of r²SCAN+rVV10's value.", "zero_point_term_to_add_eV": {"r²SCAN+rVV10": -0.06}}, {"quantity": "largest rise", "definition": "Each method's own largest rise from one state to a later one, between the reactants and the products, among the states that it calculated. In r²SCAN+rVV10 it's from the path's start to the saddle.", "eV": {"r²SCAN+rVV10": 1.6, "CCSD(T) on a cluster": 1.97, "HSE06-D3(BJ)": 1.87, "rev-vdW-DF2": 1.68, "RPBE": 2.02, "ωB97M-V": 2.09}, "agreement": "The slab's 4 methods with dispersion span 0.49 eV, or 31% of r²SCAN+rVV10's value.", "zero_point_term_to_add_eV": {"r²SCAN+rVV10": -0.08}}, {"quantity": "adsorption energy", "definition": "The energy of the path's start less that of the reactants apart. It's negative where the gas binds, before it reacts. Only places near the reacting sites were searched.", "eV": {"r²SCAN+rVV10": -0.26, "CCSD(T) on a cluster": -0.28, "HSE06-D3(BJ)": -0.44, "rev-vdW-DF2": -0.26, "RPBE": 0.12, "ωB97M-V": -0.29}, "agreement": "The slab's 4 methods with dispersion agree on the sign, and span 0.18 eV, or 69% of r²SCAN+rVV10's value. RPBE, without dispersion, has the opposite sign to r²SCAN+rVV10.", "zero_point_term_to_add_eV": {"r²SCAN+rVV10": 0.02}}, {"quantity": "reaction energy", "definition": "The energy of the path's end less that of the reactants apart. It's negative where the step releases energy. The product is the minimum in which this path ends, and may not be the lowest.", "eV": {"r²SCAN+rVV10": -1.88, "CCSD(T) on a cluster": -1.71, "HSE06-D3(BJ)": -1.87, "rev-vdW-DF2": -1.58, "RPBE": -1.05, "ωB97M-V": -1.69}, "agreement": "The slab's 4 methods with dispersion agree on the sign, and span 0.30 eV, or 16% of r²SCAN+rVV10's value. RPBE, without dispersion, has the same sign as r²SCAN+rVV10.", "zero_point_term_to_add_eV": {"r²SCAN+rVV10": 0.0}}], "rate_constants": {"about": "log₁₀ of rates in s⁻¹ over one saddle at one site, by harmonic transition-state theory. Each takes its method's energies, and r²SCAN+rVV10's quantum vibrations of the atoms that the zero-point terms cover, with those under 50 cm⁻¹ raised to that. The spread is that of the methods with dispersion. It isn't the whole error, since tunnelling, other paths, anharmonic motion and the other atoms' entropy are left out. None is given where a barrier is too low for the theory, or from a molecule that the method binds by under 3kT. They haven't been checked against measurements, and aren't rates of growth or etching.", "tables": [{"of": "From the gas over the saddle. It's for a free site and an ideal gas at 1 Torr, and holds while adsorbed molecules mostly desorb again. None is given where they would mostly fill the site.", "rates": [{"celsius": 1100, "log10_per_second": {"r²SCAN+rVV10": -1.8, "CCSD(T) on a cluster": -3.0, "HSE06-D3(BJ)": -2.1, "rev-vdW-DF2": -2.1, "RPBE": -4.2, "ωB97M-V": -3.4}, "spread_in_decades": 1.6}, {"celsius": 1350, "log10_per_second": {"r²SCAN+rVV10": -0.9, "CCSD(T) on a cluster": -2.0, "HSE06-D3(BJ)": -1.1, "rev-vdW-DF2": -1.1, "RPBE": -3.0, "ωB97M-V": -2.3}, "spread_in_decades": 1.4}, {"celsius": 1600, "log10_per_second": {"r²SCAN+rVV10": -0.2, "CCSD(T) on a cluster": -1.1, "HSE06-D3(BJ)": -0.4, "rev-vdW-DF2": -0.4, "RPBE": -2.0, "ωB97M-V": -1.4}, "spread_in_decades": 1.2}]}, {"of": "From the path's start over the saddle. The molecule can desorb instead, so this doesn't rank gases by how readily they react.", "rates": [{"celsius": 1100, "log10_per_second": {"r²SCAN+rVV10": null, "CCSD(T) on a cluster": null, "HSE06-D3(BJ)": 5.4, "rev-vdW-DF2": null, "RPBE": null, "ωB97M-V": null}}, {"celsius": 1350, "log10_per_second": {"r²SCAN+rVV10": null, "CCSD(T) on a cluster": null, "HSE06-D3(BJ)": 6.4, "rev-vdW-DF2": null, "RPBE": null, "ωB97M-V": null}}]}, {"of": "Backwards from the path's end over the saddle.", "rates": [{"celsius": 1100, "log10_per_second": {"r²SCAN+rVV10": 1.9, "CCSD(T) on a cluster": 1.3, "HSE06-D3(BJ)": 1.6, "rev-vdW-DF2": 2.7, "RPBE": 2.5, "ωB97M-V": 0.9}, "spread_in_decades": 1.8}, {"celsius": 1350, "log10_per_second": {"r²SCAN+rVV10": 3.7, "CCSD(T) on a cluster": 3.2, "HSE06-D3(BJ)": 3.5, "rev-vdW-DF2": 4.4, "RPBE": 4.2, "ωB97M-V": 2.9}, "spread_in_decades": 1.5}, {"celsius": 1600, "log10_per_second": {"r²SCAN+rVV10": 5.0, "CCSD(T) on a cluster": 4.6, "HSE06-D3(BJ)": 4.8, "rev-vdW-DF2": 5.7, "RPBE": 5.5, "ωB97M-V": 4.3}, "spread_in_decades": 1.4}]}]}, "states": {"about": "All of these are r²SCAN+rVV10's, unless a key names another method. An atom's number is its place in the cell, and a bonded neighbour is any atom within about 1.3 times the sum of the covalent radii, which at a saddle can be a mere contact. Energies count from the surface before the step, with any arriving gas far away. An imaginary wavenumber is from DFT's curvature along a direction that the optimiser's model gave, so its size is a lower limit. Stiff vibrations are the harmonic ones above 1300 cm⁻¹, of the atoms around the reacting bonds alone. A slab's gap and edges are those of the whole thin slab at its k-points, surface states and underside included, so they aren't the material's own. Those points omit Γ, so they can overstate even the slab's gap, and serve only to compare states. Where a molecule has no bound empty level, its LUMO is a state of its box. The dipole is the whole cell's, and is positive where its positive end is on top.", "in_order": [{"state": "the surface before the step", "is": "a minimum", "lengths_Å": {"C6–H119": 1.1}, "stiff_vibrations_per_cm": [2990], "bonded_neighbours_Å": {"C6": "H119 1.10, Si20 1.87, Si17 1.87, Si16 1.87", "H119": "C6 1.10"}, "bader_charges_e": {"C6": -2.19, "H119": 0.0}, "gap_eV": {"r²SCAN+rVV10": 3.24, "HSE06-D3(BJ)": 3.81}, "band_edges_from_the_vacuum_eV": {"r²SCAN+rVV10": {"highest_filled": -4.17, "lowest_empty": -0.93}, "HSE06-D3(BJ)": {"highest_filled": -4.54, "lowest_empty": -0.73}}, "dipole_e_Å": 1.12}, {"state": "the arriving gas", "is": "a molecule of AlCH₃", "stiff_vibrations_per_cm": [1417, 1418, 2980, 3055, 3055], "bonded_neighbours_Å": {"Al121": "C122 1.98"}, "bader_charges_e": {"Al121": 0.81}, "homo_lumo_gap_eV": {"r²SCAN+rVV10": 2.89, "HSE06-D3(BJ)": 3.46}}, {"state": "the path's start", "is": "a minimum", "energy_eV": -0.26, "lengths_Å": {"Al121–C6": 3.63, "Al121–H119": 2.56, "C6–H119": 1.1}, "stiff_vibrations_per_cm": [1417, 1419, 2945, 2971, 3049, 3051], "bonded_neighbours_Å": {"C6": "H119 1.10, Si16 1.87, Si20 1.87, Si17 1.87", "H119": "C6 1.10", "Al121": "C122 1.99"}, "bader_charges_e": {"C6": -2.17, "H119": -0.04, "Al121": 0.83, "sum over the atoms from the gas": 0.02}, "gap_eV": {"r²SCAN+rVV10": 2.29, "HSE06-D3(BJ)": 2.92}, "dipole_e_Å": 1.04}, {"state": "the saddle", "is": "a saddle", "energy_eV": 1.35, "lengths_Å": {"Al121–C6": 2.36, "Al121–H119": 1.59, "C6–H119": 1.59}, "angles_deg": {"H119–C6–Al121": 42, "C6–H119–Al121": 96}, "imaginary_wavenumber_per_cm": 1281, "stiff_vibrations_per_cm": [1438, 1449, 1920, 3007, 3083, 3124], "bonded_neighbours_Å": {"C6": "Si16 1.88, Si17 1.88, Si20 1.89, Al121 2.36", "H119": "Al121 1.59", "Al121": "H119 1.59, C122 1.97, C6 2.36"}, "bader_charges_e": {"C6": -2.56, "H119": -0.4, "Al121": 1.54, "sum over the atoms from the gas": 0.8}, "gap_eV": {"r²SCAN+rVV10": 2.03, "HSE06-D3(BJ)": 2.55}, "dipole_e_Å": 0.99}, {"state": "the path's end", "is": "a minimum", "energy_eV": -1.88, "lengths_Å": {"Al121–C6": 1.94, "Al121–H119": 1.59, "C6–H119": 3.05}, "stiff_vibrations_per_cm": [1443, 1448, 1871, 2996, 3067, 3102], "bonded_neighbours_Å": {"C6": "Si17 1.87, Si20 1.88, Si16 1.88, Al121 1.94", "H119": "Al121 1.59", "Al121": "H119 1.59, C6 1.94, C122 1.96"}, "bader_charges_e": {"C6": -2.95, "H119": -0.76, "Al121": 2.32, "sum over the atoms from the gas": 1.54}, "gap_eV": {"r²SCAN+rVV10": 2.91, "HSE06-D3(BJ)": 3.51}, "dipole_e_Å": 0.95}]}, "structures": {"about": "Positions in Å of the reacting groups and the atoms that hold them, with the vacuum along +z. The slab is periodic in its plane, so two bonded atoms may be printed a cell apart. The minima and saddles are r²SCAN+rVV10's.", "the path's start": "C6 3.55 3.07 15.63; Si16 4.44 1.53 15.04; Si17 1.77 3.07 15.04; Si20 4.44 4.62 15.04; H119 3.53 3.06 16.73; Al121 4.14 3.41 19.20; C122 2.36 2.51 19.20; H123 1.99 2.40 20.23; H124 1.61 3.08 18.65; H125 2.39 1.51 18.76", "the saddle": "C6 3.56 3.08 15.71; Si16 4.43 1.54 15.05; Si17 1.79 3.07 15.08; Si20 4.44 4.61 15.04; H119 4.51 3.22 16.98; Al121 3.34 3.12 18.06; C122 1.54 2.75 18.75; H123 1.48 3.18 19.76; H124 0.70 3.11 18.16; H125 1.44 1.67 18.87", "the path's end": "C6 3.55 3.08 15.70; Si16 4.44 1.55 15.05; Si17 1.78 3.07 15.06; Si20 4.44 4.60 15.05; H119 5.00 3.30 18.37; Al121 3.60 3.06 17.63; C122 2.09 2.73 18.82; H123 2.25 3.22 19.79; H124 1.11 3.05 18.44; H125 2.01 1.66 19.03"}, "run_times": ["relaxations with the learned potential PET-MAD and D3(BJ) (120 atoms): 24 s on 8 vCPUs (Intel Xeon).", "search for the step's paths with the learned potential PET-MAD and D3(BJ) (125 atoms): 1,593 s on 16 vCPUs (AMD EPYC).", "r²SCAN+rVV10 relaxation in our DFT code, with the learned potential PET-MAD choosing the steps, 2 runs (120 to 125 atoms): 44 to 76 s each on 16 vCPUs (AMD EPYC, Intel Xeon 6975P-C).", "r²SCAN+rVV10 single point in our DFT code, with a search for lower electronic states, 5 runs (120 to 125 atoms): 63 to 459 s each on 16 vCPUs (AMD EPYC, Intel Xeon).", "r²SCAN+rVV10 relaxation of a molecule in our DFT code, with the learned potential PET-MAD choosing the steps (5 atoms): 15 s on 8 vCPUs (AMD EPYC).", "r²SCAN+rVV10 single point of a molecule in our DFT code, with a search for lower electronic states (5 atoms): 24 s on 8 vCPUs (AMD EPYC).", "r²SCAN+rVV10 search for saddles and their ends in our DFT code, with the learned potential PET-MAD choosing the steps (125 atoms): 1,200 s on 16 vCPUs (AMD EPYC 9R45).", "rev-vdW-DF2 single point of a molecule in our DFT code, with a search for lower electronic states (5 atoms): 20 s on 8 vCPUs (Intel Xeon).", "RPBE single point of a molecule in our DFT code, with a search for lower electronic states (5 atoms): 14 s on 8 vCPUs (Intel Xeon).", "HSE06-D3(BJ) single point of a molecule in our DFT code, with a search for lower electronic states (5 atoms): 15 s on 8 vCPUs (Intel Xeon).", "ωB97M-V single point of a molecule in our DFT code, with a search for lower electronic states (5 atoms): 54 s on 8 vCPUs (Intel Xeon).", "rev-vdW-DF2 single point in our DFT code, with a search for lower electronic states (120 atoms): 62 s on 16 vCPUs (AMD EPYC).", "RPBE single point in our DFT code, with a search for lower electronic states (120 atoms): 33 s on 16 vCPUs (AMD EPYC).", "HSE06-D3(BJ) single point in our DFT code, with a search for lower electronic states (120 atoms): 14 s on one H200.", "ωB97M-V single point in our DFT code, with a search for lower electronic states (120 atoms): 36 s on one H200.", "rev-vdW-DF2 single points on 3 structures in our DFT code, with a search for lower electronic states (125 atoms): 222 s on 16 vCPUs (AMD EPYC).", "RPBE single points on 3 structures in our DFT code, with a search for lower electronic states (125 atoms): 179 s on 16 vCPUs (AMD EPYC).", "HSE06-D3(BJ) single points on 3 structures in our DFT code, with a search for lower electronic states (125 atoms): 1,109 s on 16 vCPUs (AMD EPYC).", "ωB97M-V single points on 3 structures in our DFT code, with a search for lower electronic states (125 atoms): 3,825 s on 16 vCPUs (AMD EPYC).", "r²SCAN+rVV10 force constants by finite differences in our DFT code, 4 runs (120 to 125 atoms): 207 to 831 s each on 16 vCPUs (AMD EPYC, Intel Xeon).", "r²SCAN+rVV10 force constants by finite differences in our DFT code (5 atoms): 87 s on 8 vCPUs (Intel Xeon).", "single points of a molecule or a capped cluster in HSE06-D3(BJ), ωB97M-V, r²SCAN+rVV10, in a triple-zeta basis, in our DFT code, 5 runs (5 to 19 atoms): 5 to 135 s each on 8 vCPUs (AMD EPYC, AMD EPYC 9755, Intel Xeon).", "CCSD(T) of a molecule or a capped cluster in a triple-zeta basis, with MP2 in a quadruple-zeta one, in our DFT code, 2 runs (5 to 14 atoms): 6 to 307 s each on 8 vCPUs (AMD EPYC, Intel Xeon).", "CCSD(T) of a molecule or a capped cluster in a triple-zeta basis, with MP2 in a quadruple-zeta one, in our DFT code, 3 runs (19 atoms): 79 to 200 s each on 16 vCPUs (AMD EPYC, Intel Xeon, Intel Xeon 6975P-C)."]}